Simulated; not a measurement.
{"formula": "Ca2Ru12P7", "space_group": "P-6", "property": "optical response and colour of a metal", "method": {"name": "r²SCAN", "program": "dft", "known_error": "In our tests on 21 metals, its reflectance near 633 nm missed the measured one by 4 percentage points in the median, but by 19 to 28 in copper, TiN and AuAl₂, and in an earlier test by 38 in VN."}, "notes": ["The spectrum is that of independent particles, without local fields or spin–orbit coupling. The free electrons' damping isn't calculated, but taken as 0.1 eV. The transitions between bands are smeared by 0.1 eV, and their lifetimes, which would smooth peaks and dips, are left out.", "A reflectance is a flat surface's at normal incidence, and the colour is that of its mirror reflection in daylight. They and ε are means over polarisations. The film is free-standing and has that mean ε, and the sunlight is AM1.5G. The sphere is far smaller than the wavelength, and a value for a range is a mean over photon energy.", "The lowest plasmon is taken as the first energy at which ε₁ rises through zero with an ε₂ under 2, or under 5 if that zero is sharp. The strongest peak of energy loss can lie far higher. Over 8 eV ε₁ often grazes zero, so the plasmon can be many eV wide, and another zero could have counted. Its energy hasn't been tested against measurement."], "structure": {"cell": {"a": 9.364, "c": 3.932}, "sites": [["Ca", "1a", 0, 0, 0], ["Ca", "1d", "1/3", "2/3", 0.5], ["Ru", "3j", 0.0885, 0.3967, 0], ["Ru", "3j", 0.3963, 0.2248, 0], ["Ru", "3k", 0.0592, 0.7729, 0.5], ["Ru", "3k", 0.5467, 0.1291, 0.5], ["P", "1e", "2/3", "1/3", 0], ["P", "3j", 0.0903, 0.6439, 0], ["P", "3k", 0.2692, 0.0496, 0.5]], "relaxed_in": "r²SCAN", "starting_structure": "a calculated one from the Alexandria database"}, "values": {"unscreened_plasma_energy_of_free_electrons_eV": 1.74, "least_unscreened_plasma_energy_over_polarisations_eV": 1.15, "polarisation_of_plasmon_and_onset": "along c", "lowest_plasmon_eV": 21.61, "interband_onset_eV": null, "reflectance_percent": {"450 nm": 50, "550 nm": 52, "633 nm": 55, "650 nm": 55}, "permittivity_at_633_nm": {"ε1": 3.8, "ε2": 25}, "interband_ε2": {"0.5 eV": 67, "0.75 eV": 46, "1 eV": 30, "1.25 eV": 30, "1.5 eV": 30, "2 eV": 24, "3 eV": 15, "5 eV": 8.5}, "colour_CIELAB": {"L*": 78, "a*": 1, "b*": 3, "C*": 3}, "sunlight_absorbed_by_an_opaque_piece_percent": 45, "daylight_through_a_10_nm_film_percent": 21, "width_of_hyperbolic_range_eV": 0.0, "absorption_of_a_small_sphere_in_water_um2_per_um3": {"400 to 700 nm": 13, "700 to 1350 nm": 4.2}, "mean_interband_ε2_from_800_to_2500_nm": 38}, "ground_state": {"method": "r²SCAN", "program": "dft", "energy_above_hull_meV_per_atom": 0, "magnetic_order": "none"}, "notes_on_the_results": {"notes": ["The free electrons' plasma energy is 1.74 eV (1.1 across c and 2.5 along c). The plasmon is given for light polarised along c, where the crystal conducts best. That polarisation's ε₁ first rises through zero at 1.00 eV, but with an ε₂ of 25 that is too damped to count as a plasmon. The lowest zero that is sharp, or has little loss, is the plasmon at 21.61 eV.", "For light polarised along c, the ε₂ of the transitions between bands is already over 1 at 0.3 eV, the lowest energy that is looked at, so no onset is given. A clear window, in which it stays under 1 just above the plasmon, is looked for only where the plasmon lies under 5 eV.", "At 633 nm, depending on the polarisation, it reflects 56% across c and 51% along c, a contrast of 5 points.", "The absorption of a small sphere of it in water has no strong, clear peak between 0.5 and 5 eV, but rises to 54 μm² per μm³ by 5 eV. The sphere's plasmon needs ε₁ near −3.5 and a small ε₂.", "From 0.3 eV, the lowest energy that is looked at, to 1.00 eV, ε₁ is negative for one polarisation and positive for another, and that is the widest of several such stretches. But to count as hyperbolic it has to be larger in size than ε₂ in both, and no such range is 0.05 eV wide. Within that stretch it comes nearest at 0.86 eV, where ε is 11 + 41i across c and −9.4 + 34i along c."]}, "run_times": {"this_property": ["r²SCAN single point with independent-particle optics (21 atoms, 275 k-points, 288 bands, k·p interpolation between the k-points): 89 s on 16 vCPUs (AMD EPYC)."]}}